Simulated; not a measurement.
{"material": "amorphous Ti₆₁Nb₃₉ oxide", "family": "optical oxide films and glasses", "design": {"base": "Nb", "second": "Ti", "second_percent": 61, "third": null, "third_percent": 0, "fourth": null, "fourth_percent": 0}, "nominal_atomic_percent": {"Nb": 12.21, "O": 68.7, "Ti": 19.09}, "method": "One cell of this glass, which learned potentials quenched from the melt and DFT then relaxed. One cell's values scatter about the glass's. Springs kept the hot anions from pairing. So fast a quench leaves more disorder than a real glass has, and the composition may really crystallise or unmix. VASP then calculated the cells in r²SCAN+rVV10 at one k-point, without spin. A cell counts as relaxed if no force is over 0.15 eV/Å. A learned potential proposes how the ions follow a strain or a field, and directions in which it slides are pinned. That can leave one cell's modulus a fifth too high. The moduli are Voigt's averages, an upper bound. Neighbours are counted within 1.32 times the cation's usual distance to its three nearest anions, and their means are over the cations. The mean bond length averages each kind of bond's median. The formation energy is from the elements' crystals and molecules, whose runs had their own cutoff and k-meshes, with no correction. The electrons' responses are plain r²SCAN's. The spectrum is of independent electrons on a finer mesh, with the empty bands raised by HSE06's shift. Tauc's line is fitted where α is 30,000 to 200,000 per cm, and no gap is given where it ends well below the cells' lowest transitions. The index is at 633 nm, from ε∞ in a finite field, with that spectrum's dispersion.", "check_against_measurements": {"summary": "Against measurements on dense films and bulk glasses of oxides and oxynitrides, this method's mean error, and its root-mean-square error in a change, were: density 1% low and 5% (45 cases); Young's modulus 18% low and 21% (29 cases); index 1% high and 3% (34 cases); dielectric constant κ 3% low and 37% (76 cases); Tauc gap 13% low and 23% (31 cases, and 1 with no value). Over amorphous materials of all sorts, they were 1% high and 2% for 50 bond lengths, and 1% high and 13% for 53 coordination numbers. No formation energy or thermal conductivity was compared.", "properties": {"density": {"bar": "met", "least_change_taken_as_resolved": "12%"}, "Young's modulus": {"bar": "missed, with an error in a change of 21% (23% among films), against a bar of 11% and 64% for predicting no change", "least_change_taken_as_resolved": "26%"}, "refractive index": {"bar": "missed, with an error in a change of 4.1% among films, against a bar of 3.5% and 19% for predicting no change", "least_change_taken_as_resolved": "7%"}, "dielectric constant κ": {"bar": "missed, with an error in a change of 37% (45% among films), against a bar of 15% and 90% for predicting no change", "least_change_taken_as_resolved": "57%"}, "Tauc gap": {"bar": "missed, with an error in a change of 23%, against a bar of 9% and 39% for predicting no change", "least_change_taken_as_resolved": "26%"}, "mean bond length": {"bar": "missed, with an error in a change of 2.7% among films, against a bar of 2% and 22% for predicting no change", "least_change_taken_as_resolved": "4%"}, "mean coordination number": {"bar": "missed, with an error in a change of 13% (15% among films), against a bar of 10% and 69% for predicting no change", "least_change_taken_as_resolved": "17%"}}}, "atoms_in_the_cell": {"Nb": 12, "O": 68, "Ti": 19}, "density_g_per_cm3": 4.147, "youngs_modulus_gpa": 85.012, "mean_coordination": 5.548, "mean_bond_length_angstrom": 1.93, "formation_energy_ev_per_atom": -3.086, "static_dielectric_constant": 28.777, "refractive_index": 2.314, "tauc_gap_ev": 4.051, "bulk_modulus_gpa": 54.775, "shear_modulus_gpa": 34.242, "electronic_dielectric_constant": 5.047, "hse06_gap_between_levels_at_gamma_ev": 4.024, "failures": [], "structure_from_the_learned_potential": {"cubic_cell_side_angstrom": 10.789, "positions_angstrom": {"Nb": [[7.248, 9.214, 3.479], [10.646, 4.358, 4.152], [6.065, 7.535, 6.901], [7.729, 1.581, 1.542], [9.862, 0.756, 3.981], [6.539, 4.159, 8.511], [6.162, 5.743, 3.716], [0.978, 8.695, 9.045], [2.017, 10.171, 5.936], [1.743, 3.44, 1.228], [0.84, 2.927, 6.748], [8.597, 2.212, 7.172]], "O": [[6.736, 5.639, 1.946], [5.553, 6.821, 5.296], [2.614, 8.687, 10.104], [4.675, 8.43, 7.691], [10.713, 3.728, 0.322], [10.502, 9.304, 7.323], [5.868, 9.512, 4.687], [9.259, 6.306, 0.959], [4.42, 6.577, 0.596], [8.202, 3.372, 0.988], [5.19, 8.584, 2.423], [7.997, 1.812, 3.699], [3.048, 5.523, 5.794], [3.937, 0.166, 1.781], [6.645, 1.554, 6.029], [3.492, 0.588, 9.538], [7.58, 2.296, 8.905], [7.291, 6.95, 10.301], [9.201, 5.141, 3.41], [3.947, 4.882, 8.984], [1.148, 1.62, 1.412], [0.633, 9.786, 1.652], [5.592, 0.188, 8.208], [2.257, 9.854, 7.898], [6.064, 2.597, 2.319], [10.588, 2.381, 3.674], [6.51, 1.156, 0.174], [8.341, 0.275, 7.89], [1.379, 7.162, 8.126], [1.061, 4.542, 2.668], [2.234, 4.92, 10.787], [2.979, 2.862, 2.995], [9.199, 1.293, 10.77], [4.917, 1.136, 3.865], [1.755, 2.585, 9.966], [6.294, 5.95, 7.863], [0.682, 0.006, 9.779], [5.052, 9.231, 10.443], [10.254, 8.277, 10.041], [8.391, 8.518, 1.83], [7.796, 9.655, 10.033], [7.695, 3.851, 6.991], [1.87, 8.254, 5.754], [6.063, 4.419, 10.414], [2.617, 2.66, 7.761], [5.266, 2.92, 7.973], [3.784, 3.2, 0.754], [2.549, 8.044, 2.068], [4.392, 5.179, 3.439], [6.792, 4.221, 4.473], [7.68, 8.501, 6.886], [9.958, 3.42, 5.882], [9.345, 0.923, 5.86], [1.101, 4.657, 7.693], [0.575, 10.454, 4.496], [8.699, 9.754, 4.572], [8.4, 4.61, 9.512], [10.127, 2.573, 8.303], [1.064, 1.005, 6.849], [4.589, 3.042, 5.405], [10.723, 7.665, 3.239], [2.877, 9.791, 4.083], [9.361, 0.435, 2.159], [0.369, 5.818, 5.26], [7.619, 7.236, 3.833], [3.617, 0.373, 6.189], [6.85, 10.66, 2.408], [1.661, 3.41, 5.169]], "Ti": [[8.985, 9.842, 6.639], [7.711, 5.386, 0.374], [1.331, 8.872, 3.018], [4.318, 1.906, 2.109], [3.416, 4.065, 4.589], [4.27, 4.908, 10.78], [4.063, 8.272, 0.975], [1.665, 6.486, 6.351], [1.981, 1.08, 8.845], [2.281, 4.129, 8.987], [6.359, 2.384, 4.277], [4.522, 10.154, 3.392], [0.038, 0.415, 0.71], [4.054, 9.641, 9.069], [5.009, 1.489, 6.848], [7.05, 0.383, 9.364], [9.371, 3.119, 10.186], [8.515, 8.179, 10.78], [9.192, 6.942, 2.684]]}}, "structure_relaxed_by_dft": {"cubic_cell_side_angstrom": 10.761, "positions_angstrom": {"Nb": [[7.216, 9.176, 3.485], [10.621, 4.344, 4.154], [6.081, 7.538, 6.892], [7.685, 1.568, 1.509], [9.842, 0.754, 3.943], [6.348, 4.159, 8.534], [6.105, 5.738, 3.716], [1.025, 8.668, 9.074], [1.983, 10.104, 5.946], [1.532, 3.558, 1.033], [0.757, 2.901, 6.764], [8.458, 2.26, 7.074]], "O": [[6.699, 5.668, 1.945], [5.554, 6.789, 5.304], [2.63, 8.674, 10.135], [4.659, 8.382, 7.679], [10.65, 3.837, 0.131], [10.532, 9.31, 7.272], [5.865, 9.448, 4.729], [9.242, 6.278, 0.951], [4.412, 6.554, 0.62], [8.192, 3.364, 0.967], [5.201, 8.535, 2.448], [7.998, 1.823, 3.655], [3.047, 5.476, 5.901], [3.891, 0.134, 1.835], [6.707, 1.528, 5.998], [3.542, 0.615, 9.488], [7.551, 2.331, 8.896], [7.255, 6.936, 10.29], [9.189, 5.113, 3.368], [4.165, 4.775, 8.936], [1.099, 1.71, 1.334], [0.67, 9.829, 1.671], [5.633, 0.098, 8.163], [2.292, 9.807, 7.914], [6.003, 2.582, 2.311], [10.595, 2.374, 3.664], [6.473, 1.137, 0.159], [8.347, 0.323, 7.854], [1.395, 7.126, 8.15], [1.071, 4.511, 2.608], [2.262, 4.967, 10.564], [3.054, 2.729, 3.26], [9.133, 1.291, 10.681], [4.964, 1.071, 3.92], [1.779, 2.621, 9.803], [6.294, 5.978, 7.883], [0.719, 0.033, 9.74], [5.072, 9.201, 10.435], [10.254, 8.278, 10.058], [8.377, 8.502, 1.827], [7.807, 9.627, 10.002], [7.515, 3.866, 6.969], [1.875, 8.204, 5.768], [6.034, 4.344, 10.476], [2.648, 2.642, 7.606], [5.241, 2.74, 7.999], [3.638, 3.266, 0.887], [2.563, 8.032, 2.089], [4.343, 5.131, 3.482], [6.794, 4.218, 4.422], [7.697, 8.513, 6.892], [9.854, 3.465, 5.858], [9.373, 0.98, 5.826], [1.093, 4.63, 7.66], [0.564, 10.405, 4.488], [8.678, 9.76, 4.559], [8.278, 4.616, 9.446], [10.031, 2.607, 8.238], [1.063, 0.979, 6.869], [4.652, 3.008, 5.452], [10.701, 7.662, 3.235], [2.857, 9.745, 4.115], [9.326, 0.444, 2.107], [0.365, 5.813, 5.238], [7.625, 7.216, 3.842], [3.599, 0.325, 6.206], [6.822, 10.637, 2.421], [1.59, 3.437, 5.194]], "Ti": [[8.995, 9.85, 6.613], [7.678, 5.374, 0.396], [1.338, 8.863, 3.027], [4.222, 1.903, 2.183], [3.409, 3.994, 4.653], [4.253, 4.874, 0.054], [4.068, 8.264, 0.98], [1.649, 6.444, 6.376], [2.028, 1.063, 8.755], [2.42, 4.1, 8.813], [6.355, 2.385, 4.225], [4.506, 10.101, 3.418], [0.03, 0.428, 0.673], [4.114, 9.641, 9.029], [5.016, 1.438, 6.768], [7.068, 0.37, 9.321], [9.224, 3.108, 10.029], [8.501, 8.147, 0.001], [9.171, 6.919, 2.682]]}}, "run_times": ["melt and quench on the learned potential PET-MAD-S 1.6 (with VASP's single points, to correct its pressure), 6 runs (99 atoms): 5,924 to 7,770 s each on 4 vCPUs (AMD EPYC).", "r²SCAN+rVV10 relaxation in VASP, 6 runs (99 atoms): 345 to 3,491 s each on 16 vCPUs (AMD EPYC, Intel Xeon).", "r²SCAN response to a field in VASP, 4 runs (99 atoms): 1,299 to 3,064 s each on 16 vCPUs (AMD EPYC, Intel Xeon).", "r²SCAN+rVV10 force constants in VASP, 4 runs (99 atoms): 903 to 1,934 s each on 16 vCPUs (AMD EPYC, Intel Xeon).", "r²SCAN+rVV10 elastic constants in VASP, 6 runs (99 atoms): 1,286 to 4,042 s each on 16 vCPUs (AMD EPYC, Intel Xeon).", "HSE06 levels in VASP, 4 runs (99 atoms): 243 to 358 s each on 16 vCPUs (AMD EPYC, Intel Xeon).", "r²SCAN optical spectrum in VASP, 4 runs (99 atoms): 573 to 995 s each on 16 vCPUs (AMD EPYC, Intel Xeon)."]}